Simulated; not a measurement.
{"material": "amorphous SiO₂/largely crystalline HfO₂ with an oxide layer of 50% Ag and 50% Sr, at 10.9×10¹⁴ cations/cm²", "family": "thinner and thicker dipole layers between amorphous silica and largely crystalline hafnia", "design": {"dopant": "Ag", "codopant": "Sr", "share": 50, "cations": 12}, "added_cations_1e14_per_cm2": {"Ag": 5.44, "Sr": 5.44}, "method": "Learned potentials made this structure. NEP89 quenched the two films, and PET-MAD relaxed them, and then, with every mass set to 25 u, melted the middle of the stack at 5000 K, held it at 3200 K for 4.5 ps, cooled it to 1400 K in 9 ps and then to 100 K, and relaxed it. r²SCAN at 500 eV (PAW, Γ point, dipole correction) then relaxed it for up to 12 steps, towards 0.12 eV/Å. Atoms tagged 0 stayed where the potentials put them, and those tagged 2 moved as one body. The undoped stacks' and crystalline oxides' values were calculated beforehand in the DFT code, with the same PAW files. A threshold shift is the vacuum step of a blank, which is the same stack with a layer of HfO₂, less this stack's. The blank's layer has as many cations as this one. What HSE06 adds to the blank is taken from a blank with eight. No cell was tested for whether bonds still join the silica to the hafnia.", "check_against_measurements": "At this dose the method failed its check. With La, Al and Y, mean shifts from the blank were 0.37 V off, where predicting no shift gives 0.29, though the three came out in the measured order. From the stack with no layer, which wasn't the check's zero, they were 0.20 V off. The measured values were interpolated or scaled from other doses, and the other elements and quantities are unchecked at this one. No measured shift was compared for Ag. Measured with Sr alone, in other stacks: the most negative of five caps of unknown dose (Kirsch et al., Applied Physics Letters, 2008), whose shifts were 0.25 to 0.6 V in size (Sivasubramani et al., VLSI Symposium 2007).", "limits": "There is no silicon channel, gate metal or fixed charge, and the layer was put at the interface by hand. The potentials have no explicit long-range electrostatics. PET-MAD's energies favour large dipoles more than r²SCAN's do, so it probably exaggerates differences between layers. The slab's free faces can set its gap. The melt's height is fixed by an assumed volume for each oxide, which the added thickness mostly repeats.", "note": "This is one small glass. Its step scatters from glass to glass by 0.6 to 1.2 V, depending on the layer, so only the mean of many is a prediction. A state's shares are as the DFT code divides it among the atoms, and another division would give other shares.", "zero_of_the_shifts": "The blank only adds HfO₂ to HfO₂, which should shift nothing, yet its vacuum step lies 0.41 ± 0.05 V from that of the stack with no layer, for an unknown cause. So the zero of these shifts is unsure by about that much, and those from the blank were mostly more negative than the measured ones.", "threshold_shift_of_all_cells_V": {"mean": -1.502, "standard_error": 0.084, "cells": 121, "mean_from_the_stack_with_no_layer": -1.075}, "r2SCAN": {"vacuum_step_hafnia_less_silica_eV": 0.985, "slab_gap_eV": 1.642, "highest_filled_state_shares": {"O": 0.95, "Si": 0.0, "Hf": 0.04, "Sr": 0.0, "Ag": 0.0}, "lowest_empty_state_shares": {"O": 0.41, "Si": 0.04, "Hf": 0.01, "Sr": 0.04, "Ag": 0.5}, "threshold_shift_V": -2.901, "largest_force_left_eV_per_angstrom": 0.582, "dopants": {"Ag": {"effective_coordination_number": 2.45, "oxygen_bond_angstrom": 2.193, "share_of_its_oxygens_on_Si": 0.82, "share_of_its_oxygens_on_Hf": 0.27}, "Sr": {"effective_coordination_number": 4.98, "oxygen_bond_angstrom": 2.459, "share_of_its_oxygens_on_Si": 0.25, "share_of_its_oxygens_on_Hf": 0.85}}, "Si_O_Si_bridges": 43, "oxygens_on_one_Si": 10, "O_O_bonds": 0}, "structure_from_the_learned_potentials": {"cell_angstrom": [10.5, 10.5, 30.0], "elements": "O Si Si Si O O O Si O O O Si Si O Si O Si Si Si O Si O O Si O O O Si Si O O O O O Si O O Si O O Si O O O O Si O O Si O O O O Si O Si O O O Si Si O O Si O O O O O O O O O O O O O O O Hf O O O Hf O O O Hf O O Hf O Hf O O O O Hf O O O Hf O O Hf O O Hf Hf Hf O O O Hf O Hf O O O O O Hf Hf Hf Hf O O O Hf Hf O O Hf O O O Hf Hf Hf O Hf O O O O Sr O Ag O O Ag O O Ag Ag Sr Ag O Sr O Sr Ag Sr Sr O", "tags": "001111000001101110010001101001100011101001111100110101001111100011011110122121111112121212212111211222211221211221212212121221111222122211212221111111111111111111111", "positions_angstrom": [[3.377, 3.662, 5.903], [4.443, 4.417, 6.887], [7.227, 6.678, 8.983], [2.701, 10.274, 12.118], [6.667, 5.142, 15.249], [1.175, 6.846, 12.364], [4.053, 10.207, 8.352], [3.452, 9.07, 7.349], [10.32, 10.194, 5.717], [0.429, 7.787, 7.0], [9.6, 4.135, 7.215], [5.684, 4.767, 14.079], [4.474, 0.374, 9.747], [0.727, 4.237, 5.259], [6.1, 1.804, 14.127], [3.905, 10.059, 11.025], [0.759, 7.992, 11.394], [1.226, 7.245, 8.348], [0.24, 4.218, 8.333], [0.615, 8.749, 16.279], [5.361, 7.169, 6.831], [0.87, 9.965, 8.172], [9.397, 2.346, 5.226], [8.713, 8.967, 10.45], [0.791, 1.442, 9.891], [4.699, 8.564, 6.445], [8.283, 1.735, 10.95], [9.644, 3.925, 5.628], [10.428, 0.563, 8.847], [1.42, 9.459, 11.587], [9.293, 10.203, 9.606], [4.219, 6.012, 6.764], [7.773, 5.666, 7.859], [6.551, 6.678, 5.839], [1.348, 2.368, 11.094], [3.797, 1.813, 9.727], [9.86, 3.771, 9.647], [0.819, 9.331, 6.672], [6.098, 3.314, 13.474], [2.749, 7.837, 8.187], [1.814, 3.294, 6.106], [8.285, 7.805, 9.432], [2.203, 1.393, 12.107], [4.647, 1.629, 14.816], [6.334, 0.93, 12.713], [0.232, 9.986, 17.199], [6.019, 4.172, 6.494], [0.948, 5.666, 8.445], [7.039, 0.718, 11.278], [7.94, 4.145, 11.5], [9.992, 1.498, 7.593], [9.621, 8.326, 11.661], [1.41, 1.772, 5.696], [3.88, 3.394, 9.889], [2.364, 9.515, 6.221], [7.235, 5.285, 6.349], [4.098, 4.816, 14.455], [2.386, 3.594, 10.633], [0.702, 7.747, 9.792], [9.123, 3.152, 10.985], [6.434, 4.775, 11.339], [4.112, 3.984, 8.412], [5.928, 7.349, 8.359], [10.37, 1.303, 6.012], [6.678, 5.974, 10.307], [10.498, 2.916, 11.877], [1.483, 3.366, 7.704], [6.052, 0.683, 9.989], [7.503, 9.619, 11.343], [5.976, 5.638, 12.676], [5.154, 3.87, 10.827], [8.346, 4.826, 5.233], [5.229, 1.578, 21.053], [3.452, 5.403, 22.957], [10.451, 0.152, 22.954], [8.644, 1.49, 21.115], [6.95, 7.931, 22.766], [3.222, 9.456, 18.906], [1.677, 4.041, 20.841], [3.467, 8.285, 20.654], [5.304, 6.774, 21.105], [10.48, 1.542, 19.264], [3.269, 1.751, 18.988], [10.452, 3.929, 24.342], [1.663, 9.354, 20.885], [8.7, 2.636, 24.714], [6.912, 4.296, 19.117], [1.701, 1.266, 23.236], [3.43, 6.828, 19.294], [5.2, 7.888, 24.722], [3.452, 3.928, 24.339], [5.252, 9.238, 20.712], [5.203, 1.265, 23.236], [10.408, 6.831, 19.065], [1.603, 6.775, 21.091], [7.29, 9.494, 18.796], [3.45, 2.677, 22.753], [8.781, 0.292, 19.395], [1.774, 1.534, 21.138], [1.705, 5.076, 24.773], [3.451, 0.15, 22.95], [8.701, 6.521, 23.253], [1.7, 2.635, 24.707], [5.203, 4.055, 20.934], [1.651, 5.498, 19.36], [8.702, 10.332, 24.77], [10.452, 5.405, 22.961], [6.983, 8.233, 20.531], [10.45, 9.185, 24.349], [1.797, 0.386, 19.419], [5.069, 5.642, 17.382], [5.201, 2.634, 24.708], [10.444, 2.681, 22.755], [8.681, 5.474, 19.429], [5.202, 5.075, 24.772], [0.005, 8.147, 20.627], [10.442, 7.932, 22.767], [8.699, 7.889, 24.728], [5.537, 8.192, 16.269], [6.95, 2.679, 22.754], [8.438, 5.436, 17.328], [8.701, 1.268, 23.239], [6.927, 2.866, 20.636], [5.204, 6.517, 23.25], [6.953, 3.928, 24.341], [8.802, 9.314, 20.823], [6.9, 6.872, 18.952], [10.373, 4.298, 19.04], [6.772, 6.532, 16.765], [3.451, 9.184, 24.345], [6.953, 5.404, 22.958], [1.702, 10.331, 24.767], [10.443, 2.961, 20.664], [5.2, 10.33, 24.768], [1.699, 7.889, 24.72], [8.703, 5.077, 24.774], [5.177, 5.507, 19.494], [3.476, 2.912, 20.649], [6.952, 9.183, 24.348], [8.681, 4.028, 20.902], [1.702, 6.518, 23.25], [6.952, 0.15, 22.954], [3.449, 7.928, 22.765], [8.662, 6.785, 21.05], [1.497, 0.521, 17.245], [7.406, 9.813, 16.23], [0.099, 9.525, 18.833], [6.216, 7.948, 12.57], [7.252, 1.561, 15.197], [1.874, 5.619, 17.29], [2.976, 0.688, 15.776], [9.326, 0.313, 17.113], [3.468, 4.344, 19.141], [4.584, 8.964, 14.646], [3.241, 2.927, 13.44], [5.228, 0.31, 18.966], [2.686, 5.918, 13.359], [7.317, 1.699, 18.908], [3.479, 3.897, 16.84], [8.176, 7.627, 15.591], [10.318, 6.567, 16.469], [8.825, 7.953, 13.681], [8.179, 2.976, 17.058], [3.204, 7.712, 17.132], [3.14, 9.867, 13.567]]}, "structure_after_r2SCAN": {"cell_angstrom": [10.5, 10.5, 30.0], "elements": "O Si Si Si O O O Si O O O Si Si O Si O Si Si Si O Si O O Si O O O Si Si O O O O O Si O O Si O O Si O O O O Si O O Si O O O O Si O Si O O O Si Si O O Si O O O O O O O O O O O O O O O Hf O O O Hf O O O Hf O O Hf O Hf O O O O Hf O O O Hf O O Hf O O Hf Hf Hf O O O Hf O Hf O O O O O Hf Hf Hf Hf O O O Hf Hf O O Hf O O O Hf Hf Hf O Hf O O O O Sr O Ag O O Ag O O Ag Ag Sr Ag O Sr O Sr Ag Sr Sr O", "tags": "001111000001101110010001101001100011101001111100110101001111100011011110122121111112121212212111211222211221211221212212121221111222122211212221111111111111111111111", "positions_angstrom": [[3.377, 3.662, 5.903], [4.443, 4.417, 6.887], [7.219, 6.662, 9.004], [2.728, 10.305, 12.095], [6.69, 5.076, 15.288], [1.272, 6.988, 12.395], [4.053, 10.207, 8.352], [3.452, 9.07, 7.349], [10.32, 10.194, 5.717], [0.429, 7.787, 7.0], [9.6, 4.135, 7.215], [5.696, 4.708, 14.11], [4.509, 0.396, 9.737], [0.727, 4.237, 5.259], [6.172, 1.729, 14.064], [3.979, 10.136, 11.056], [0.818, 8.069, 11.356], [1.226, 7.245, 8.348], [0.24, 4.218, 8.333], [0.045, 9.216, 16.004], [5.361, 7.169, 6.831], [0.87, 9.965, 8.172], [9.397, 2.346, 5.226], [8.73, 8.965, 10.434], [0.778, 1.458, 9.885], [4.699, 8.564, 6.445], [8.338, 1.73, 10.841], [9.644, 3.925, 5.628], [10.428, 0.563, 8.847], [1.49, 9.537, 11.409], [9.279, 10.168, 9.512], [4.219, 6.012, 6.764], [7.773, 5.666, 7.859], [6.551, 6.678, 5.839], [1.35, 2.379, 11.089], [3.808, 1.825, 9.697], [9.861, 3.798, 9.642], [0.819, 9.331, 6.672], [6.045, 3.258, 13.489], [2.749, 7.837, 8.187], [1.814, 3.294, 6.106], [8.302, 7.756, 9.462], [2.218, 1.423, 12.098], [4.726, 1.353, 14.644], [6.448, 0.959, 12.627], [0.131, 10.37, 17.09], [6.019, 4.172, 6.494], [0.948, 5.666, 8.445], [7.103, 0.698, 11.194], [7.932, 4.108, 11.519], [9.992, 1.498, 7.593], [9.716, 8.431, 11.619], [1.41, 1.772, 5.696], [3.882, 3.4, 9.896], [2.364, 9.515, 6.221], [7.235, 5.285, 6.349], [4.104, 4.782, 14.466], [2.377, 3.603, 10.604], [0.717, 7.72, 9.784], [9.128, 3.154, 10.969], [6.431, 4.764, 11.365], [4.112, 3.984, 8.412], [5.928, 7.349, 8.359], [10.37, 1.303, 6.012], [6.669, 5.91, 10.286], [10.504, 2.938, 11.867], [1.483, 3.366, 7.704], [6.09, 0.709, 9.917], [7.542, 9.631, 11.284], [6.01, 5.593, 12.723], [5.134, 3.876, 10.85], [8.346, 4.826, 5.233], [5.325, 1.82, 20.985], [3.574, 5.647, 22.916], [10.572, 0.396, 22.913], [8.757, 1.749, 21.071], [7.072, 8.174, 22.726], [3.325, 9.675, 18.805], [1.795, 4.284, 20.856], [3.569, 8.552, 20.62], [5.468, 7.024, 21.06], [10.606, 1.761, 19.242], [3.342, 2.0, 18.874], [10.574, 4.173, 24.302], [1.736, 9.607, 20.771], [8.822, 2.879, 24.673], [7.009, 4.548, 19.095], [1.823, 1.51, 23.195], [3.568, 7.058, 19.308], [5.322, 8.132, 24.681], [3.574, 4.171, 24.298], [5.359, 9.479, 20.638], [5.325, 1.508, 23.196], [10.51, 7.072, 19.042], [1.714, 7.039, 21.05], [7.404, 9.728, 18.738], [3.572, 2.92, 22.712], [8.85, 0.577, 19.372], [1.92, 1.752, 21.063], [1.827, 5.319, 24.732], [3.573, 0.393, 22.91], [8.823, 6.765, 23.213], [1.822, 2.879, 24.666], [5.305, 4.3, 20.932], [1.771, 5.743, 19.408], [8.823, 10.576, 24.729], [10.574, 5.649, 22.92], [7.093, 8.466, 20.491], [10.572, 9.428, 24.308], [1.888, 0.613, 19.315], [5.118, 5.822, 17.361], [5.323, 2.878, 24.668], [10.566, 2.924, 22.714], [8.805, 5.676, 19.418], [5.324, 5.318, 24.731], [0.085, 8.398, 20.603], [10.564, 8.176, 22.727], [8.82, 8.133, 24.688], [5.732, 8.269, 16.114], [7.072, 2.922, 22.713], [8.586, 5.573, 17.287], [8.822, 1.512, 23.198], [7.024, 3.114, 20.618], [5.325, 6.76, 23.209], [7.074, 4.171, 24.301], [8.909, 9.569, 20.774], [7.011, 7.099, 18.857], [10.526, 4.542, 19.04], [6.87, 6.58, 16.784], [3.573, 9.427, 24.305], [7.075, 5.647, 22.918], [1.824, 10.574, 24.726], [10.571, 3.186, 20.643], [5.322, 10.574, 24.727], [1.82, 8.132, 24.68], [8.825, 5.32, 24.733], [5.284, 5.728, 19.513], [3.585, 3.115, 20.624], [7.073, 9.426, 24.307], [8.801, 4.268, 20.868], [1.823, 6.762, 23.21], [7.074, 0.394, 22.913], [3.571, 8.172, 22.724], [8.76, 7.028, 20.991], [1.52, 0.718, 17.091], [7.638, 9.876, 16.242], [0.132, 9.77, 18.661], [6.834, 7.512, 13.752], [7.314, 1.566, 15.15], [1.989, 5.89, 17.286], [3.045, 0.823, 15.728], [9.309, 0.818, 17.142], [3.563, 4.586, 19.159], [4.672, 9.087, 14.538], [3.262, 2.853, 13.542], [5.332, 0.559, 18.904], [2.762, 5.985, 13.366], [7.382, 1.96, 18.894], [3.446, 4.051, 16.925], [8.24, 7.604, 15.489], [10.43, 6.864, 16.6], [9.492, 8.419, 13.872], [8.215, 3.131, 16.957], [3.507, 7.831, 17.138], [3.022, 9.821, 13.554]]}, "run_times": ["melt and quench of 2 cells with the learned potential PET-MAD, 64 runs (165 atoms): 2,866 to 7,043 s each on 4 vCPUs (AMD EPYC, Intel Xeon).", "r²SCAN relaxation, 124 runs (165 atoms): 115 to 1,288 s each on 16 vCPUs (AMD EPYC, Intel Xeon).", "HSE06 single point, 4 runs (165 atoms): 513 to 999 s each on 16 vCPUs (AMD EPYC, Intel Xeon)."]}